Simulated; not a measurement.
{"formula": "KInSe2", "space_group": "C2/c", "property": "the band gap in LAK, TASK, mTASK or HLE17, semilocal stand-ins for a hybrid", "method": {"name": "a meta-GGA made for gaps, starting from the crystal as relaxed in r²SCAN+rVV10", "program": "VASP 6.6.1", "settings": {"functional": "LAK"}, "run_in": "LAK", "in_general": "Each meta-GGA is self-consistent on the ground state's structure and magnetic order, without spin–orbit coupling. Against measured gaps, our mean signed errors for s–p semiconductors and for insulators over 4.5 eV were: TASK +0.1 and −0.5 eV, mTASK +0.4 and +0.5, LAK −0.2 and −2.4, HLE17 −0.3 and −1.7, and r²SCAN −0.6 and −2.5. All were low for oxides with empty d shells, and TASK averaged −0.7 in oxides and fluorides. VASP gives the levels, and our own scripts find the band edges. Any check in GPAW calls Libxc through a wrapper of our own for LAK and HLE17, and makes some of its PAW files afresh."}, "structure": {"cell": {"a": 11.438, "b": 11.441, "c": 15.463, "beta": 98.7}, "sites": [["K", "8f", 0.0174, 0.1684, 0.3853], ["K", "8f", 0.232, 0.416, 0.1218], ["In", "8f", 0.1019, 0.1977, 0.6515], ["In", "8f", 0.146, 0.4461, 0.8425], ["Se", "4e", 0, 0.4131, 0.25], ["Se", "4e", 0, 0.9402, 0.25], ["Se", "8f", 0.0587, 0.3107, 0.9495], ["Se", "8f", 0.1989, 0.0599, 0.5505], ["Se", "8f", 0.238, 0.1737, 0.2596]], "relaxed_in": "r²SCAN+rVV10", "starting_structure": "a measured one from the Crystallography Open Database"}, "values": {"band_gap_in_LAK_in_eV": 2.38, "excess_of_the_least_direct_gap_over_the_band_gap_in_LAK_in_eV": 0}, "notes_on_the_results": {"notes": ["Band gap in LAK, by VASP, on the structure that r²SCAN+rVV10 gave: 2.38 eV, direct, at Γ.", "Band gap in r²SCAN+rVV10 itself, by our DFT code in the ground state: 2.06 eV, direct, at Γ."]}, "run_times": {"this_calculation": ["VASP, LAK ground state and band-edge search (32 atoms, 12 k-points): 64 min on 16 vCPUs (AMD EPYC)."]}}